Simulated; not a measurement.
{"formula": "Cs3At2Br", "space_group": "P-3m1", "property": "spin–orbit splittings at the band edges", "method": {"name": "r²SCAN with spin–orbit coupling", "program": "dft", "known_error": "In our tests on 11 semiconductors with no atom heavier than tellurium, r²SCAN's split-off energies were typically 5% under the measured ones (in Carrier and Wei, arXiv:cond-mat/0403409), while its gaps are usually too narrow, and its spin splittings have had only one test against measurement (Sakano et al., arXiv:1205.3005)."}, "notes": ["The bands, and so the gap, were made self-consistent with spin–orbit coupling, with no atom moved.", "The crystal has an inversion, which with time reversal keeps every level twofold, so no band's spins are split.", "The remaining notes are on the crystal's structure and ground state.", "Nearly all the compounds of At from which the hull is built are copies of like elements' compounds, so a missing competing phase is likelier than usual.", "Spin–orbit coupling, left out unless a result names it, is strong in At. In our r²SCAN tests it raised four astatides' formation energies by 0.2 eV per At atom, lowered KAtF₄'s by as much, and narrowed the astatides' gaps by up to 0.9 eV.", "The gap in r²SCAN+rVV10 is typically 20 to 30% too narrow, by our tests.", "With spin–orbit coupling a gap in r²SCAN+rVV10 is usually too narrow, so it needn't be nearer the real one than the gap without."], "structure": {"cell": {"a": 5.385, "c": 13.209}, "sites": [["Cs", "1a", 0, 0, 0], ["Cs", "2d", "1/3", "2/3", 0.3554], ["At", "2d", "1/3", "2/3", 0.8221], ["Br", "1b", 0, 0, 0.5]], "relaxed_in": "r²SCAN+rVV10", "starting_structure": "a guess, made by putting other elements into another crystal's structure, with its cell estimated from like compounds, by learned potentials and a fit to DFT's volumes"}, "values": {"r²SCAN_gap_without_the_coupling_eV": 3.87, "r²SCAN_gap_with_the_coupling_eV": 3.08, "valence_top_at": "Γ", "conduction_bottom_at": "Γ", "valence_spin_splitting_meV": 0, "valence_spin_splitting_coefficient_α_eV_Å": 0, "conduction_spin_splitting_meV": 0, "conduction_spin_splitting_coefficient_α_eV_Å": 0}, "ground_state": {"method": "r²SCAN+rVV10", "program": "dft", "energy_above_hull_meV_per_atom": 47, "magnetic_order": "none"}, "notes_on_the_results": {"notes": ["Without the coupling, neither edge is a threefold level that lies clear of the other bands, so no split-off energy is given."]}, "run_times": {"this_property": ["r²SCAN single point, 2 runs (6 atoms): 5 s (36 k-points) and 17 s (144 k-points) on 4 vCPUs (Intel Xeon).", "r²SCAN single point with band energies, 2 runs (6 atoms, 36 k-points): 6 s (bands at 3 k-points) and 27 s (bands at 51 k-points) on 4 vCPUs (Intel Xeon).", "r²SCAN+SOC single point with band energies (6 atoms, 36 k-points, with a search for the band edges over many further k-points): 68 s on 16 vCPUs (Intel Xeon).", "Together these used 22 vCPU-minutes."]}}